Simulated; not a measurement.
{"material": "amorphous SiO₂/largely crystalline HfO₂ with an oxide layer of 50% Be and 50% Ge", "family": "dipole layers between amorphous silica and largely crystalline hafnia", "design": {"dopant": "Be", "codopant": "Ge", "share": 50}, "added_cations_1e14_per_cm2": {"Be": 3.63, "Ge": 3.63}, "method": "Learned potentials made this structure. NEP89 quenched the two films, and PET-MAD relaxed them, and then, with every mass set to 25 u, melted the middle of the stack at 5000 K, held it at 3200 K for 4.5 ps, cooled it to 1400 K in 9 ps and then to 100 K, and relaxed it. r²SCAN at 500 eV (PAW, Γ point, dipole correction) then relaxed it for up to 12 steps, towards 0.12 eV/Å. Atoms tagged 0 stayed where the potentials put them, and those tagged 2 moved as one body. The undoped stacks' and crystalline oxides' values were calculated beforehand in the DFT code, with the same PAW files. A threshold shift is the vacuum step of a blank, which is the same stack with a layer of HfO₂, less this stack's.", "check_against_measurements": "This method missed its check: for six elements, differences between mean shifts were 0.32 V off, where 0.25 was allowed and predicting no change gives 0.44. That supports a large change's direction, and not its size. The other quantities are unchecked. No measured shift was compared for Be. No measured shift was compared for Ge.", "limits": "There is no silicon channel, gate metal or fixed charge, and the layer was put at the interface by hand. The potentials have no explicit long-range electrostatics. PET-MAD's energies favour large dipoles more than r²SCAN's do, so it probably exaggerates differences between layers. The slab's free faces can set its gap. The melt's height is fixed by an assumed volume for each oxide, which the added thickness mostly repeats.", "note": "This is one small glass. Its step scatters from glass to glass by 0.6 to 1.2 V, depending on the layer, so only the mean of many is a prediction. A state's shares are as the DFT code divides it among the atoms, and another division would give other shares.", "zero_of_the_shifts": "The blank only adds HfO₂ to HfO₂, which should shift nothing, yet its vacuum step lies 0.26 ± 0.05 V from that of the stack with no layer, for an unknown cause. So the zero of these shifts is unsure by about that much, and those from the blank were mostly more negative than the measured ones.", "threshold_shift_of_all_cells_V": {"mean": 0.158, "standard_error": 0.072, "cells": 126, "mean_from_the_stack_with_no_layer": 0.423}, "r2SCAN": {"vacuum_step_hafnia_less_silica_eV": -0.915, "slab_gap_eV": 3.896, "highest_filled_state_shares": {"O": 0.96, "Si": 0.0, "Hf": 0.04, "Ge": 0.0, "Be": 0.0}, "lowest_empty_state_shares": {"O": 0.57, "Si": 0.02, "Hf": 0.16, "Ge": 0.22, "Be": 0.03}, "threshold_shift_V": -0.48, "largest_force_left_eV_per_angstrom": 0.07, "dopants": {"Be": {"effective_coordination_number": 3.19, "oxygen_bond_angstrom": 1.593, "share_of_its_oxygens_on_Si": 0.15, "share_of_its_oxygens_on_Hf": 0.92}, "Ge": {"effective_coordination_number": 3.92, "oxygen_bond_angstrom": 1.75, "share_of_its_oxygens_on_Si": 0.13, "share_of_its_oxygens_on_Hf": 0.87}}, "Si_O_Si_bridges": 44, "oxygens_on_one_Si": 8, "O_O_bonds": 0}, "structure_from_the_learned_potentials": {"cell_angstrom": [10.5, 10.5, 28.0], "elements": "O O Si O Si O O O O O Si Si O O O O O O O Si O O Si O O O O O Si O O O O Si O Si O Si O O Si O O O Si O O O Si O Si Si Si Si Si O O O O O O O O O Si Si Si Si O Si O Si O O O Hf O O O O O O O Hf Hf O O O O O Hf Hf O O O O O O Hf Hf O O Hf O Hf O O Hf Hf O Hf Hf O O Hf O Hf O O Hf O O O O O O Hf O Hf O O Hf O O O Hf O Hf Hf O O Hf Hf O Ge O O O O O Be Be O Ge Ge Be O O O Ge O O Be O", "tags": "11101100100001111100010011001010101110101001101101000000001100000111111121221212111222211121221111211111122112211222122221212222112211121122211211111111111111111111", "positions_angstrom": [[2.27, 3.683, 12.092], [10.218, 4.67, 9.304], [1.269, 0.715, 9.121], [2.556, 7.418, 8.504], [1.629, 3.614, 13.564], [6.212, 2.068, 13.07], [2.048, 0.667, 7.677], [3.734, 3.728, 5.744], [1.259, 9.653, 9.605], [0.396, 8.59, 7.46], [4.088, 7.032, 8.154], [5.14, 9.681, 6.625], [4.251, 5.845, 7.067], [3.23, 0.775, 12.503], [4.072, 9.947, 10.443], [8.246, 4.054, 12.31], [0.16, 7.318, 9.63], [0.801, 5.691, 11.454], [7.866, 5.01, 7.355], [4.957, 4.532, 6.428], [5.914, 10.472, 7.827], [8.296, 10.415, 9.005], [1.022, 4.642, 8.318], [4.654, 8.32, 7.364], [7.75, 1.709, 10.728], [6.393, 8.782, 9.896], [7.579, 8.41, 7.655], [7.849, 2.363, 8.094], [5.582, 2.298, 14.534], [9.134, 9.117, 5.583], [9.151, 2.333, 14.302], [1.551, 3.405, 7.406], [7.211, 4.224, 9.749], [1.189, 8.236, 8.808], [6.248, 10.324, 11.916], [10.15, 5.973, 10.328], [4.977, 7.903, 11.838], [7.139, 3.821, 8.174], [3.494, 5.813, 11.517], [9.204, 5.132, 5.212], [2.206, 4.981, 11.07], [6.347, 9.361, 5.55], [3.873, 10.435, 5.952], [2.234, 4.769, 9.448], [5.4, 9.248, 11.068], [7.524, 7.031, 5.468], [6.159, 5.587, 11.629], [10.27, 1.463, 9.258], [2.306, 0.413, 6.094], [2.337, 1.472, 10.105], [7.704, 5.474, 5.806], [7.001, 9.549, 8.65], [0.225, 5.644, 5.599], [2.143, 3.384, 5.864], [7.676, 8.526, 6.03], [5.615, 3.677, 7.645], [6.231, 4.824, 5.4], [2.024, 1.841, 5.36], [4.885, 6.604, 9.484], [0.199, 4.348, 13.705], [0.423, 7.21, 5.143], [0.58, 5.734, 7.193], [1.295, 9.807, 5.428], [1.266, 4.502, 5.035], [0.193, 8.676, 5.868], [4.913, 6.448, 11.105], [7.58, 4.938, 11.167], [8.586, 1.462, 9.293], [8.654, 6.147, 10.854], [6.379, 1.422, 11.592], [4.996, 1.842, 10.789], [3.623, 0.942, 10.937], [9.24, 6.906, 21.131], [4.254, 1.475, 15.114], [7.49, 9.658, 22.904], [5.743, 8.369, 22.524], [4.278, 0.234, 19.172], [2.245, 4.386, 20.941], [7.199, 7.36, 15.488], [3.994, 1.976, 22.963], [5.528, 7.458, 18.213], [6.722, 1.958, 15.615], [5.199, 2.709, 18.045], [9.246, 3.127, 22.529], [0.492, 0.542, 21.43], [5.748, 4.377, 20.944], [0.496, 1.976, 22.958], [1.534, 5.744, 17.248], [10.344, 3.576, 16.79], [7.386, 5.562, 19.248], [9.241, 8.37, 22.523], [9.163, 9.497, 18.838], [3.988, 9.66, 22.898], [7.492, 7.218, 22.951], [2.546, 2.732, 17.782], [8.756, 4.817, 15.059], [3.349, 7.892, 16.52], [5.288, 9.148, 14.484], [7.492, 5.787, 21.424], [6.953, 9.388, 15.589], [5.53, 10.252, 16.961], [0.279, 8.304, 17.843], [6.067, 9.568, 18.825], [2.366, 4.544, 14.788], [1.321, 8.709, 16.115], [3.989, 7.22, 22.95], [3.992, 4.415, 22.896], [2.107, 4.465, 18.779], [8.306, 2.968, 16.252], [0.488, 9.661, 22.895], [3.99, 5.789, 21.424], [9.331, 4.377, 18.87], [7.62, 8.2, 19.431], [7.496, 1.974, 22.965], [3.993, 0.542, 21.436], [0.494, 4.416, 22.892], [5.665, 4.473, 18.527], [5.746, 9.628, 20.946], [2.243, 6.908, 21.126], [5.746, 3.124, 22.531], [2.245, 1.656, 21.142], [8.149, 2.977, 18.244], [5.742, 6.902, 21.134], [0.176, 0.424, 19.091], [2.24, 9.632, 20.94], [9.244, 4.381, 20.941], [2.245, 3.128, 22.527], [5.745, 1.653, 21.149], [2.61, 0.546, 14.313], [7.558, 0.3, 19.331], [9.243, 1.656, 21.145], [7.494, 0.539, 21.437], [0.464, 7.2, 15.247], [8.289, 10.153, 14.381], [2.196, 0.352, 16.681], [2.241, 8.372, 22.52], [2.584, 8.959, 14.353], [4.08, 1.163, 17.45], [0.491, 5.791, 21.419], [7.497, 4.414, 22.899], [9.236, 9.631, 20.944], [0.703, 1.748, 17.716], [0.36, 5.26, 15.617], [0.493, 7.22, 22.946], [7.924, 5.981, 16.137], [4.272, 6.471, 14.22], [6.908, 4.703, 16.774], [5.118, 3.858, 14.524], [9.362, 5.994, 17.277], [3.935, 5.295, 19.268], [0.341, 6.704, 18.02], [6.832, 7.028, 18.979], [0.468, 3.184, 19.192], [9.591, 0.698, 14.807], [4.065, 5.039, 15.174], [9.164, 3.771, 13.476], [1.488, 2.152, 14.169], [0.557, 10.226, 14.745], [0.425, 5.786, 19.331], [4.021, 8.077, 14.819], [7.997, 9.351, 17.24], [4.378, 5.423, 16.852], [4.32, 6.947, 17.386], [9.543, 1.144, 16.55]]}, "structure_after_r2SCAN": {"cell_angstrom": [10.5, 10.5, 28.0], "elements": "O O Si O Si O O O O O Si Si O O O O O O O Si O O Si O O O O O Si O O O O Si O Si O Si O O Si O O O Si O O O Si O Si Si Si Si Si O O O O O O O O O Si Si Si Si O Si O Si O O O Hf O O O O O O O Hf Hf O O O O O Hf Hf O O O O O O Hf Hf O O Hf O Hf O O Hf Hf O Hf Hf O O Hf O Hf O O Hf O O O O O O Hf O Hf O O Hf O O O Hf O Hf Hf O O Hf Hf O Ge O O O O O Be Be O Ge Ge Be O O O Ge O O Be O", "tags": "11101100100001111100010011001010101110101001101101000000001100000111111121221212111222211121221111211111122112211222122221212222112211121122211211111111111111111111", "positions_angstrom": [[2.266, 3.731, 12.062], [10.213, 4.661, 9.299], [1.262, 0.716, 9.113], [2.556, 7.418, 8.504], [1.611, 3.698, 13.528], [6.174, 2.157, 13.0], [2.048, 0.667, 7.677], [3.734, 3.728, 5.744], [1.261, 9.657, 9.602], [0.396, 8.59, 7.46], [4.088, 7.032, 8.154], [5.14, 9.681, 6.625], [4.251, 5.845, 7.067], [3.227, 0.87, 12.456], [4.062, 9.997, 10.408], [8.246, 4.113, 12.256], [0.15, 7.323, 9.607], [0.784, 5.725, 11.422], [7.866, 5.01, 7.355], [4.957, 4.532, 6.428], [5.914, 10.472, 7.827], [8.289, 10.419, 9.012], [1.022, 4.642, 8.318], [4.654, 8.32, 7.364], [7.752, 1.742, 10.71], [6.382, 8.796, 9.897], [7.579, 8.41, 7.655], [7.849, 2.363, 8.094], [5.543, 2.42, 14.454], [9.134, 9.117, 5.583], [9.127, 2.454, 14.243], [1.551, 3.405, 7.406], [7.176, 4.251, 9.736], [1.189, 8.236, 8.808], [6.22, 10.391, 11.881], [10.131, 5.984, 10.299], [4.943, 7.96, 11.819], [7.139, 3.821, 8.174], [3.468, 5.877, 11.501], [9.204, 5.132, 5.212], [2.196, 5.028, 11.05], [6.347, 9.361, 5.55], [3.873, 10.435, 5.952], [2.233, 4.792, 9.434], [5.381, 9.298, 11.047], [7.524, 7.031, 5.468], [6.148, 5.646, 11.625], [10.265, 1.46, 9.244], [2.306, 0.413, 6.094], [2.318, 1.506, 10.073], [7.704, 5.474, 5.806], [7.001, 9.549, 8.65], [0.225, 5.644, 5.599], [2.143, 3.384, 5.864], [7.676, 8.526, 6.03], [5.615, 3.677, 7.645], [6.231, 4.824, 5.4], [2.024, 1.841, 5.36], [4.889, 6.622, 9.482], [0.189, 4.442, 13.642], [0.423, 7.21, 5.143], [0.58, 5.734, 7.193], [1.295, 9.807, 5.428], [1.266, 4.502, 5.035], [0.193, 8.676, 5.868], [4.896, 6.498, 11.104], [7.557, 4.993, 11.133], [8.586, 1.465, 9.288], [8.626, 6.191, 10.784], [6.358, 1.483, 11.543], [4.989, 1.893, 10.715], [3.618, 0.996, 10.892], [9.257, 7.016, 21.026], [4.222, 1.606, 15.038], [7.507, 9.769, 22.799], [5.76, 8.48, 22.42], [4.287, 0.38, 19.084], [2.261, 4.496, 20.836], [7.179, 7.499, 15.384], [4.011, 2.086, 22.858], [5.528, 7.599, 18.123], [6.685, 2.094, 15.538], [5.176, 2.855, 17.93], [9.263, 3.237, 22.424], [0.508, 0.652, 21.325], [5.765, 4.488, 20.839], [0.513, 2.086, 22.853], [1.526, 5.867, 17.149], [10.3, 3.712, 16.71], [7.392, 5.712, 19.145], [9.258, 8.481, 22.418], [9.153, 9.63, 18.741], [4.004, 9.77, 22.794], [7.508, 7.328, 22.846], [2.536, 2.861, 17.671], [8.732, 4.945, 14.951], [3.35, 8.018, 16.434], [5.254, 9.27, 14.4], [7.509, 5.897, 21.319], [6.921, 9.524, 15.5], [5.501, 10.382, 16.866], [0.261, 8.415, 17.749], [6.068, 9.701, 18.723], [2.352, 4.637, 14.734], [1.3, 8.832, 16.033], [4.006, 7.33, 22.845], [4.009, 4.525, 22.791], [2.119, 4.59, 18.678], [8.268, 3.112, 16.164], [0.504, 9.771, 22.79], [4.007, 5.899, 21.319], [9.335, 4.516, 18.769], [7.637, 8.328, 19.339], [7.513, 2.084, 22.86], [4.009, 0.652, 21.332], [0.51, 4.527, 22.787], [5.684, 4.598, 18.432], [5.763, 9.739, 20.841], [2.26, 7.018, 21.022], [5.763, 3.234, 22.426], [2.262, 1.766, 21.037], [8.109, 3.154, 18.16], [5.758, 7.012, 21.029], [0.188, 0.543, 18.991], [2.256, 9.742, 20.836], [9.261, 4.491, 20.836], [2.262, 3.238, 22.422], [5.762, 1.763, 21.044], [2.582, 0.649, 14.264], [7.562, 0.435, 19.225], [9.26, 1.767, 21.04], [7.51, 0.649, 21.332], [0.456, 7.322, 15.148], [8.256, 10.296, 14.301], [2.19, 0.465, 16.585], [2.258, 8.482, 22.415], [2.549, 9.068, 14.263], [4.072, 1.296, 17.362], [0.508, 5.901, 21.314], [7.513, 4.525, 22.794], [9.253, 9.742, 20.839], [0.694, 1.88, 17.624], [0.34, 5.392, 15.536], [0.509, 7.331, 22.841], [7.906, 6.118, 16.026], [4.222, 6.585, 14.135], [6.892, 4.837, 16.66], [5.088, 3.982, 14.411], [9.35, 6.137, 17.157], [3.945, 5.419, 19.168], [0.341, 6.823, 17.914], [6.825, 7.17, 18.902], [0.475, 3.312, 19.087], [9.566, 0.822, 14.746], [4.048, 5.155, 15.098], [9.155, 3.885, 13.438], [1.451, 2.244, 14.141], [0.519, 10.332, 14.673], [0.427, 5.916, 19.225], [3.989, 8.196, 14.728], [7.957, 9.489, 17.153], [4.377, 5.559, 16.764], [4.318, 7.08, 17.303], [9.52, 1.268, 16.488]]}, "run_times": ["melt and quench of 2 cells with the learned potential PET-MAD, 64 runs (164 atoms): 3,076 to 6,267 s each on 4 vCPUs (AMD EPYC).", "r²SCAN relaxation, 128 runs (164 atoms): 103 to 547 s each on 16 vCPUs (AMD EPYC, Intel Xeon).", "HSE06 single point, 4 runs (164 atoms): 415 to 1,285 s each on 16 vCPUs (AMD EPYC, Intel Xeon)."]}